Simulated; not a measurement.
{"formula": "SrAlSi5O2N7", "space_group": "P1", "property": "infrared spectrum", "method": {"name": "r²SCAN, from the harmonic vibrations at Γ and the Born charges", "program": "dft", "known_error": "In our tests of r²SCAN on 200 measured infrared and Raman lines of 41 crystals, half of the frequencies were within 1.6% and nine in ten within 7%, soft ones worst, but no intensity was compared with a measurement."}, "notes": ["By symmetry, the optical modes are 45A, seen in both Raman and infrared spectra.", "Only a few kinds of bond are examined in naming a mode's motion, so it may also stretch others.", "The lines are at their harmonic, transverse frequencies. Stability away from Γ wasn't calculated. Intensities are areas, averaged over directions and for a mole of the formula as it's written. A relative one has the largest as 100. Only the main shares of the kinetic energy are given.", "The remaining notes are on the crystal's structure and ground state.", "The gap in r²SCAN is typically 20 to 30% too narrow, by our tests."], "caution": "Some of these results are doubtful; see the notes after them.", "values": {"infrared_active_lines": 45, "strongest_line_cm-1": 882, "its_intensity_km_per_mol": 1708, "total_intensity_km_per_mol": 17601, "highest_polar_longitudinal_frequency_cm-1": 1193, "lines": [{"frequency_cm-1": 58, "symmetry": "A", "relative_intensity": 8, "raman_active": true, "kinetic_energy": "Sr 75%"}, {"frequency_cm-1": 81, "symmetry": "A", "relative_intensity": 6, "raman_active": true, "kinetic_energy": "Sr 76%"}, {"frequency_cm-1": 111, "symmetry": "A", "relative_intensity": 5, "raman_active": true, "kinetic_energy": "Sr 72%"}, {"frequency_cm-1": 170, "symmetry": "A", "relative_intensity": 0, "raman_active": true, "kinetic_energy": "N 48%, O 38%"}, {"frequency_cm-1": 220, "symmetry": "A", "relative_intensity": 0, "raman_active": true, "kinetic_energy": "O 56%, N 37%"}, {"frequency_cm-1": 245, "symmetry": "A", "relative_intensity": 2, "raman_active": true, "kinetic_energy": "O 70%, N 22%"}, {"frequency_cm-1": 262, "symmetry": "A", "relative_intensity": 1, "raman_active": true, "kinetic_energy": "N 77%"}, {"frequency_cm-1": 275, "symmetry": "A", "relative_intensity": 1, "raman_active": true, "kinetic_energy": "N 76%"}, {"frequency_cm-1": 317, "symmetry": "A", "relative_intensity": 0, "raman_active": true, "kinetic_energy": "Si 43%, Al 32%, N 18%"}, {"frequency_cm-1": 322, "symmetry": "A", "relative_intensity": 2, "raman_active": true, "kinetic_energy": "Si 31%, Al 31%, N 20%"}, {"frequency_cm-1": 330, "symmetry": "A", "relative_intensity": 0, "raman_active": true, "kinetic_energy": "Si 61%, N 32%"}, {"frequency_cm-1": 335, "symmetry": "A", "relative_intensity": 6, "raman_active": true, "kinetic_energy": "O 52%, Si 32%, N 15%"}, {"frequency_cm-1": 343, "symmetry": "A", "relative_intensity": 5, "raman_active": true, "kinetic_energy": "Si 53%, N 29%"}, {"frequency_cm-1": 361, "symmetry": "A", "relative_intensity": 13, "raman_active": true, "kinetic_energy": "Si 36%, N 32%, Al 20%"}, {"frequency_cm-1": 379, "symmetry": "A", "relative_intensity": 0, "raman_active": true, "kinetic_energy": "N 67%, Si 21%"}, {"frequency_cm-1": 398, "symmetry": "A", "relative_intensity": 17, "raman_active": true, "kinetic_energy": "Si 49%, N 31%"}, {"frequency_cm-1": 414, "symmetry": "A", "relative_intensity": 13, "raman_active": true, "kinetic_energy": "N 49%, O 30%, Si 19%"}, {"frequency_cm-1": 438, "symmetry": "A", "relative_intensity": 13, "raman_active": true, "kinetic_energy": "N 70%, Si 16%"}, {"frequency_cm-1": 447, "symmetry": "A", "relative_intensity": 26, "raman_active": true, "kinetic_energy": "N 47%, Si 30%, Al 17%"}, {"frequency_cm-1": 479, "symmetry": "A", "relative_intensity": 14, "raman_active": true, "kinetic_energy": "Si 52%, N 35%"}, {"frequency_cm-1": 484, "symmetry": "A", "relative_intensity": 9, "raman_active": true, "kinetic_energy": "Si 49%, N 32%"}, {"frequency_cm-1": 506, "symmetry": "A", "relative_intensity": 8, "raman_active": true, "kinetic_energy": "N 44%, Si 44%"}, {"frequency_cm-1": 519, "symmetry": "A", "relative_intensity": 0, "raman_active": true, "kinetic_energy": "Si 68%, N 24%"}, {"frequency_cm-1": 579, "symmetry": "A", "relative_intensity": 29, "raman_active": true, "kinetic_energy": "Si 42%, N 28%, Al 24%"}, {"frequency_cm-1": 606, "symmetry": "A", "relative_intensity": 8, "raman_active": true, "kinetic_energy": "Si 40%, N 33%"}, {"frequency_cm-1": 627, "symmetry": "A", "relative_intensity": 7, "raman_active": true, "kinetic_energy": "Si 64%, Al 17%"}, {"frequency_cm-1": 644, "symmetry": "A", "relative_intensity": 1, "raman_active": true, "kinetic_energy": "Si 67%, Al 17%"}, {"frequency_cm-1": 680, "symmetry": "A", "relative_intensity": 3, "raman_active": true, "kinetic_energy": "Si 88%"}, {"frequency_cm-1": 688, "symmetry": "A", "relative_intensity": 8, "raman_active": true, "kinetic_energy": "Si 57%, N 39%"}, {"frequency_cm-1": 722, "symmetry": "A", "relative_intensity": 6, "raman_active": true, "kinetic_energy": "Si 66%, N 21%"}, {"frequency_cm-1": 826, "symmetry": "A", "relative_intensity": 79, "raman_active": true, "kinetic_energy": "N 74%, Si 23%", "motion": "stretches Si–N"}, {"frequency_cm-1": 839, "symmetry": "A", "relative_intensity": 85, "raman_active": true, "kinetic_energy": "N 81%", "motion": "stretches Si–N"}, {"frequency_cm-1": 847, "symmetry": "A", "relative_intensity": 69, "raman_active": true, "kinetic_energy": "N 72%, Si 24%", "motion": "stretches Si–N"}, {"frequency_cm-1": 862, "symmetry": "A", "relative_intensity": 92, "raman_active": true, "kinetic_energy": "N 67%, Si 29%", "motion": "stretches Si–N"}, {"frequency_cm-1": 882, "symmetry": "A", "relative_intensity": 100, "raman_active": true, "kinetic_energy": "N 69%, Si 22%", "motion": "stretches Si–N"}, {"frequency_cm-1": 908, "symmetry": "A", "relative_intensity": 55, "raman_active": true, "kinetic_energy": "O 41%, N 37%, Si 20%", "motion": "stretches Si–N and Si–O"}, {"frequency_cm-1": 922, "symmetry": "A", "relative_intensity": 21, "raman_active": true, "kinetic_energy": "N 78%, Si 17%", "motion": "stretches Si–N"}, {"frequency_cm-1": 929, "symmetry": "A", "relative_intensity": 69, "raman_active": true, "kinetic_energy": "N 78%, Si 17%", "motion": "stretches Si–N"}, {"frequency_cm-1": 939, "symmetry": "A", "relative_intensity": 32, "raman_active": true, "kinetic_energy": "N 80%", "motion": "stretches Si–N"}, {"frequency_cm-1": 975, "symmetry": "A", "relative_intensity": 94, "raman_active": true, "kinetic_energy": "N 75%, Si 18%", "motion": "stretches Si–N"}, {"frequency_cm-1": 978, "symmetry": "A", "relative_intensity": 37, "raman_active": true, "kinetic_energy": "N 82%, Si 15%", "motion": "stretches Si–N"}, {"frequency_cm-1": 1000, "symmetry": "A", "relative_intensity": 17, "raman_active": true, "kinetic_energy": "N 64%, Si 19%, O 17%", "motion": "stretches Si–N"}, {"frequency_cm-1": 1013, "symmetry": "A", "relative_intensity": 22, "raman_active": true, "kinetic_energy": "N 81%, Si 17%", "motion": "stretches Si–N"}, {"frequency_cm-1": 1106, "symmetry": "A", "relative_intensity": 11, "raman_active": true, "kinetic_energy": "N 67%, Si 18%", "motion": "stretches Si–N"}, {"frequency_cm-1": 1137, "symmetry": "A", "relative_intensity": 35, "raman_active": true, "kinetic_energy": "O 50%, N 33%, Si 16%", "motion": "stretches Si–O"}]}, "structure": {"cell": {"a": 4.897, "b": 6.782, "c": 6.814, "alpha": 74.94, "beta": 69.41, "gamma": 68.91}, "sites": [["Sr", "1a", 0, 0, 0], ["Al", "1a", 0.5637, 0.4952, 0.1316], ["Si", "1a", 0.065, 0.2982, 0.3182], ["Si", "1a", 0.2277, 0.8231, 0.4648], ["Si", "1a", 0.2449, 0.4329, 0.8385], ["Si", "1a", 0.5581, 0.1079, 0.518], ["Si", "1a", 0.7322, 0.624, 0.6439], ["O", "1a", 0.3531, 0.7394, 0.2334], ["O", "1a", 0.8157, 0.4651, 0.4758], ["N", "1a", 0.0548, 0.651, 0.6694], ["N", "1a", 0.3768, 0.193, 0.754], ["N", "1a", 0.4328, 0.2638, 0.3018], ["N", "1a", 0.5072, 0.5268, 0.8728], ["N", "1a", 0.5132, 0.8595, 0.5328], ["N", "1a", 0.958, 0.0652, 0.4276], ["N", "1a", 0.9814, 0.4039, 0.0828]], "relaxed_in": "r²SCAN", "starting_structure": "a calculated one from the Materials Project"}, "ground_state": {"method": "r²SCAN", "program": "dft", "energy_above_hull_meV_per_atom": 21, "magnetic_order": "none"}, "notes_on_the_results": {"notes": ["The second strongest line, at 975 cm⁻¹, is 94% as strong as the strongest, so a small error could make them change places.", "The Born charges, as means over directions and each element's atoms, are 2.56 for Sr, 2.70 for Al, 3.21 for Si, −2.11 for O and −2.44 for N. A line's dipole needn't follow from the mean Born charges, since their principal values run from −3.48 to −1.31 for O and from −3.42 to −1.45 for N."]}, "run_times": {"this_property": ["r²SCAN DFPT Γ-point phonons, permittivity and Born charges with their ground state (16 atoms, 60 k-points, further k-points of its own for the field's response): 53 s on 16 vCPUs (Intel Xeon)."]}}